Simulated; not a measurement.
{"formula": "LaIrCuSi2", "space_group": "I-4m2", "property": "relaxed structure and formation energy", "method": {"name": "r²SCAN", "program": "dft", "known_error": "On alloys and other crystals with few anions or none in our tests, it missed measured formation enthalpies by 0.05 eV per atom and volumes by 1.5% on average. Its competing phases and elements may have used any of our builds. Put on one zero, their energies agreed within 0.13 meV per atom in nine of ten, but about one magnetic run in fifty ended in another state."}, "notes": ["A learned potential took the relaxation's first steps, and DFT finished it. No distortion of lower symmetry was looked for, except any that an order of spins or orbitals brings, so the crystal may be unstable against one.", "The values with spin–orbit coupling rest on a further run, with no atom moved. All the others leave it out.", "The hull is built from a list of measured and predicted phases of these elements, in the same method. Most of those were relaxed by a learned potential and then loosely by DFT, which in a few left the potential's cell as it was.", "In our tests the cohesive energies of 22 transition metals missed by 0.4 eV per atom on average, and a compound carries its elements' errors in proportion.", "The states at the Fermi level are averaged over about 0.1 eV.", "The formation energy is relative to double hcp La, fcc Ir, fcc Cu and diamond Si.", "Our list of phases has no other structure of this formula, so none was compared."], "values": {"formation_energy_eV_per_atom": -0.779, "energy_above_hull_meV_per_atom": 91, "cohesive_energy_eV_per_atom": 5.64, "band_gap_eV": 0.0, "states_at_fermi_level_per_eV_per_atom": 0.47, "unenhanced_sommerfeld_coefficient_mJ_per_K2_per_mol_of_atoms": 1.11, "density_g_per_cm3": 8.59, "volume_Å3_per_atom": 17.42, "magnetic_order": "none", "formation_energy_with_spin_orbit_eV_per_atom": -0.781, "band_gap_with_spin_orbit_eV": 0.0, "states_at_fermi_level_with_spin_orbit_per_eV_per_atom": 0.44, "dimensions_of_bonding": 3, "is_polar": false, "nearest_neighbours_Å": {"Cu–Si": 2.42, "Ir–Si": 2.42, "La–Si": 3.2}, "neighbours": {"La": "8 Si at 3.20 Å, 4 Ir at 3.27 Å and 4 Cu at 3.27 Å [2 more Si at 3.78 Å]", "Ir": "4 Si at 2.42 Å, 4 Cu at 2.94 Å and 4 La at 3.27 Å", "Cu": "4 Si at 2.42 Å, 4 Ir at 2.94 Å and 4 La at 3.27 Å", "Si": "2 Ir at 2.42 Å, 2 Cu at 2.42 Å, 1 Si at 2.56 Å and 4 La at 3.20 Å [1 more La at 3.78 Å]"}, "lowest_mixture_of_other_formulas": [{"formula": "LaCu2Si2", "space_group": "I4/mmm", "share_of_atoms": 0.5, "formation_energy_eV_per_atom": -0.615, "structure_is_from": "the Materials Project"}, {"formula": "LaIr2Si2", "space_group": "I4/mmm", "share_of_atoms": 0.5, "formation_energy_eV_per_atom": -1.125, "structure_is_from": "the Materials Project"}], "energy_above_that_mixture_meV_per_atom": 91}, "structure": {"cell": {"a": 4.151, "c": 10.111}, "sites": [["La", "2a", 0, 0, 0], ["Ir", "2c", 0, 0.5, 0.25], ["Cu", "2d", 0, 0.5, 0.75], ["Si", "4e", 0, 0, 0.3735]], "relaxed_in": "r²SCAN", "before_relaxation": {"source": "a calculated one from the Open Quantum Materials Database", "space_group": "I-4m2", "cell": {"a": 4.151, "c": 10.14}, "sites": [["La", "2a", 0, 0, 0], ["Ir", "2c", 0, 0.5, 0.25], ["Cu", "2d", 0, 0.5, 0.75], ["Si", "4e", 0, 0, 0.3761]]}}, "notes_on_the_results": {"notes": ["No lower state came from starting with parallel or opposed spins."]}, "run_times": {"relaxation_and_ground_state": ["The learned potential PET-MAD, first guess at the structure, which DFT may not use (5 atoms): 13 s on 4 vCPUs (AMD EPYC).", "r²SCAN single point, 11 runs: from 7 s (5 atoms, 400 k-points, light settings) to 27 s (10 atoms, 216 k-points, spin-polarised, light settings) on 4 vCPUs, summing to 2.2 min.", "r²SCAN single point (10 atoms, 256 k-points, spin-polarised, light settings): 10 s on 16 vCPUs (AMD EPYC).", "r²SCAN relaxation (5 atoms, 512 k-points, 6 steps): 15 s on 4 vCPUs (AMD EPYC).", "r²SCAN single point with band energies (5 atoms, 512 k-points, bands at 210 k-points): 18 s on 4 vCPUs (Intel Xeon).", "r²SCAN single point with density of states (5 atoms, 243 k-points, 1,944-point k-mesh for the density of states): 14 s on 4 vCPUs (Intel Xeon).", "r²SCAN+SOC single point with density of states (5 atoms, 243 k-points, 1,944-point k-mesh for the density of states): 12 s on 16 vCPUs (AMD EPYC).", "Together these used 19 vCPU-minutes."]}}